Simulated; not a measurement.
{"formula": "VPd3", "space_group": "I4/mmm", "property": "electric field gradients and quadrupole couplings", "method": {"name": "r²SCAN", "program": "dft", "known_error": "In our tests on 74 crystals, none a known magnet or with a U, 83 quadrupole couplings lay typically 10% from the measured ones, but small ones can be far off, and in four salts with nearly degenerate d orbitals Fe's Mössbauer splittings were mostly 1.6 to 3 times too large."}, "notes": ["The gradients are those of the magnetic state, whose order, uneven filling of the orbitals or slight distortion can give a site a gradient or an asymmetry that the structure's symmetry forbids.", "The remaining notes are on the crystal's structure and ground state.", "A crystal with this formula and space group has been made, but this one began from another, predicted structure, and needn't have the same arrangement of atoms.", "r²SCAN can give a metal moments that are too large, or that the real one lacks, and can choose the wrong order."], "caution": "Some of these results are doubtful; see the notes after them.", "structure": {"cell": {"a": 3.87, "c": 15.568}, "sites": [["V", "4e", 0, 0, 0.1279], ["Pd", "4c", 0, 0.5, 0], ["Pd", "4d", 0, 0.5, 0.25], ["Pd", "4e", 0, 0, 0.3764]], "relaxed_in": "r²SCAN", "starting_structure": "a guess, made by putting other elements into another crystal's structure, and relaxing or resizing it with learned potentials"}, "values": {"sites": null}, "ground_state": {"method": "r²SCAN", "program": "dft", "energy_above_hull_meV_per_atom": 0, "magnetic_order": "antiferromagnetic"}, "notes_on_the_results": {"notes": ["The gradients are for atoms at rest. Vzz is the tensor's principal value of largest size, in 10²¹ V/m², and η its asymmetry. C_Q is the size of eQVzz/h, for ⁵¹V, which has spin 7/2 and Q = −52 mb (Stone, IAEA, INDC(NDS)-0833, 2021). A site's number counts its element's sites in the structure's order. None is given as a value, since a gradient at V didn't settle.", "The gradient at V didn't settle, since its Vzz of about −0.20 changes by 0.17 on a coarser mesh of k-points.", "Vzz at other sites: Pd1 −6.23, Pd2 +3.38, Pd3 −6.74.", "At another element's site that isn't called unsure, a coarser mesh of k-points may change the gradient by up to a quarter, or by 0.04 × 10²¹ V/m² where it is small."]}, "run_times": {"this_property": ["r²SCAN single point with electric field gradients, 2 runs (16 atoms, spin-polarised): 75 s (400 k-points) and 3.0 min (768 k-points) on 16 vCPUs (Intel Xeon)."]}}